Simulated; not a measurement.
{"formula": "Ni7Si8", "space_group": "P2/m", "property": "optical response and colour of a metal", "method": {"name": "r²SCAN", "program": "dft", "known_error": "In our tests on 21 metals, its reflectance near 633 nm missed the measured one by 4 percentage points in the median, but by 19 to 28 in copper, TiN and AuAl₂, and in an earlier test by 38 in VN."}, "notes": ["The spectrum is that of independent particles, without local fields or spin–orbit coupling. The free electrons' damping isn't calculated, but taken as 0.1 eV. The transitions between bands are smeared by 0.1 eV, and their lifetimes, which would smooth peaks and dips, are left out.", "A reflectance is a flat surface's at normal incidence, and the colour is that of its mirror reflection in daylight. They and ε are means over polarisations. The film is free-standing and has that mean ε, and the sunlight is AM1.5G. The sphere is far smaller than the wavelength, and a value for a range is a mean over photon energy.", "The lowest plasmon is taken as the first energy at which ε₁ rises through zero with an ε₂ under 2, or under 5 if that zero is sharp. The strongest peak of energy loss can lie far higher. Over 8 eV ε₁ often grazes zero, so the plasmon can be many eV wide, and another zero could have counted. Its energy hasn't been tested against measurement."], "structure": {"cell": {"a": 4.695, "b": 3.648, "c": 10.921, "beta": 101.71}, "sites": [["Ni", "1a", 0, 0, 0], ["Ni", "1d", 0.5, 0, 0], ["Ni", "1f", 0, 0.5, 0.5], ["Ni", "2m", 0.3917, 0, 0.2176], ["Ni", "2n", 0.1303, 0.5, 0.2946], ["Si", "2m", 0.1374, 0, 0.8082], ["Si", "2m", 0.2593, 0, 0.4375], ["Si", "2n", 0.2716, 0.5, 0.0788], ["Si", "2n", 0.3486, 0.5, 0.6783]], "relaxed_in": "r²SCAN", "starting_structure": "a guess, made by putting other elements into another crystal's structure, and relaxing or resizing it with learned potentials"}, "values": {"unscreened_plasma_energy_of_free_electrons_eV": 4.32, "least_unscreened_plasma_energy_over_polarisations_eV": 2.48, "polarisation_of_plasmon_and_onset": "in the direction in which the crystal conducts best", "lowest_plasmon_eV": 20.71, "interband_onset_eV": null, "reflectance_percent": {"450 nm": 47, "550 nm": 49, "633 nm": 49, "650 nm": 49}, "permittivity_at_633_nm": {"ε1": 4.5, "ε2": 18}, "interband_ε2": {"0.5 eV": 61, "0.75 eV": 43, "1 eV": 27, "1.25 eV": 20, "1.5 eV": 16, "2 eV": 18, "3 eV": 15, "5 eV": 13}, "colour_CIELAB": {"L*": 76, "a*": -1, "b*": 2, "C*": 2}, "sunlight_absorbed_by_an_opaque_piece_percent": 44, "daylight_through_a_10_nm_film_percent": 25, "width_of_hyperbolic_range_eV": 0.0, "absorption_of_a_small_sphere_in_water_um2_per_um3": {"400 to 700 nm": 14, "700 to 1350 nm": 6.4}, "mean_interband_ε2_from_800_to_2500_nm": 31}, "ground_state": {"method": "r²SCAN", "program": "dft", "energy_above_hull_meV_per_atom": 50, "magnetic_order": "none"}, "notes_on_the_results": {"notes": ["The free electrons' plasma energy is 4.32 eV (5.8 along b, 4.0 along a and 2.5 perpendicular to the ab plane). The plasmon is given for light polarised in the direction in which the crystal conducts best. That polarisation's ε₁ first rises through zero at 1.91 eV, but with an ε₂ of 14 that is too damped to count as a plasmon. The lowest zero that is sharp, or has little loss, is the plasmon at 20.71 eV.", "For light polarised in the direction in which the crystal conducts best, the ε₂ of the transitions between bands is already over 1 at 0.3 eV, the lowest energy that is looked at, so no onset is given. A clear window, in which it stays under 1 just above the plasmon, is looked for only where the plasmon lies under 5 eV.", "At 633 nm, depending on the polarisation, the reflectance runs from 47 to 50%, a contrast of 3 points.", "The absorption of a small sphere of it in water has no strong, clear peak between 0.5 and 5 eV, but rises to 35 μm² per μm³ by 5 eV. The sphere's plasmon needs ε₁ near −3.5 and a small ε₂.", "From 1.09 eV to 1.90 eV, ε₁ is negative for one polarisation and positive for another, and that is the widest of several such stretches. But to count as hyperbolic it has to be larger in size than ε₂ in both, and no such range is 0.05 eV wide. Within that stretch it comes nearest at 1.59 eV, where ε is −6.0 + 13i along b and 8.8 + 19i perpendicular to the ab plane."]}, "run_times": {"this_property": ["r²SCAN single point with independent-particle optics (15 atoms, 324 k-points, 94 empty bands): 26 min on 16 vCPUs (AMD EPYC)."]}}